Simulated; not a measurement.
{"series": "Capture at the levels of Zn_Al–Zn_Al in wurtzite AlN", "what_changes": "the charge", "about": "These values are gathered from the members' own records, and the series may have further members that aren't given here. A pair of members is compared in the methods that have both. The methods disagree on it if two put it in opposite orders, each by more than any stated margin, and it's otherwise too close to tell if one is within that margin. Signs are counted likewise. A percentage is null where the mean size is within the margin. Agreement between methods doesn't show that they're right.", "quantities": [{"quantity": "the level above the valence band, in eV", "methods_and_checks": ["DFT, in supercells of 120 to 224 sites, with the screened hybrid HSE06, r²SCAN with 1/ε∞ of exact exchange (DD-r²SCAN), the middle-range hybrid HISS and plain r²SCAN. Each has its own band edges and its own curves, along the line between the two charges' minima. A small v is a vacancy. HSE06's levels passed their lab check, missing 55 measured ones, mostly in Si, Ge and GaN, by 0.13 eV on average (10% of the gap), while HISS's and r²SCAN's failed it. HSE06's differences within a host missed by 0.14 eV, nearly their own mean size, its only three in oxides were about 0.4 eV too shallow, and no gate oxide or silicon nitride was checked."], "members": [{"member": "(+1/0)", "note": "Its own record has further notes. It's outside the gap in r²SCAN.", "HSE06": 0.29, "DD-r²SCAN": 0.73, "HISS": 0.57, "r²SCAN": -0.06}, {"member": "(0/-1)", "note": "Its own record has further notes.", "HSE06": 0.72, "DD-r²SCAN": 1.24, "HISS": 1.16, "r²SCAN": 0.43}, {"member": "(-1/-2)", "note": "Its own record has further notes.", "HSE06": 1.79, "DD-r²SCAN": 2.3, "HISS": 2.19, "r²SCAN": 1.46}], "agreement": {"margin": 0.03, "all methods": {"on_each_pair's_order": {"agree": 3, "disagree": 0}}, "DD-r²SCAN against HSE06": {"on_each_member's_sign": {"agree": 3, "disagree": 0}, "on_each_pair's_order": {"agree": 3, "disagree": 0}, "mean_difference": 0.49, "mean_absolute_difference_as_percent_of_the_mean_size": 52.5, "mean_absolute_difference_in_changes_between_members_as_percent_of_their_mean_size": 5.3}, "HISS against HSE06": {"on_each_member's_sign": {"agree": 3, "disagree": 0}, "on_each_pair's_order": {"agree": 3, "disagree": 0}, "mean_difference": 0.373, "mean_absolute_difference_as_percent_of_the_mean_size": 40.0, "mean_absolute_difference_in_changes_between_members_as_percent_of_their_mean_size": 10.7}, "r²SCAN against HSE06": {"on_each_pair's_order": {"agree": 3, "disagree": 0}, "mean_difference": -0.323, "mean_absolute_difference_as_percent_of_the_mean_size": 34.6, "mean_absolute_difference_in_changes_between_members_as_percent_of_their_mean_size": 4.0}}}, {"quantity": "the mean of the two charges' relaxation energies, in eV", "methods_and_checks": ["DFT, in supercells of 120 to 224 sites, with the screened hybrid HSE06, r²SCAN with 1/ε∞ of exact exchange (DD-r²SCAN), the middle-range hybrid HISS and plain r²SCAN. Each has its own band edges and its own curves, along the line between the two charges' minima. A small v is a vacancy. These missed their lab check: 20 in HSE06, mostly in GaN, were too large by 0.17 eV on average (53% of their mean), as an offset and not a factor, though changes within a host were good to 28%."], "members": [{"member": "(+1/0)", "note": "Its own record has further notes.", "HSE06": 0.59, "DD-r²SCAN": 0.72, "HISS": 0.83, "r²SCAN": 0.33}, {"member": "(0/-1)", "note": "Its own record has further notes.", "HSE06": 0.57, "DD-r²SCAN": 0.75, "HISS": 0.89, "r²SCAN": 0.31}, {"member": "(-1/-2)", "note": "Its own record has further notes.", "HSE06": 0.58, "DD-r²SCAN": 0.67, "HISS": 0.76, "r²SCAN": 0.45}], "agreement": {"margin": 0.03, "all methods": {"on_each_member's_sign": {"agree": 3, "disagree": 0}, "on_each_pair's_order": {"agree": 0}}, "DD-r²SCAN against HSE06": {"on_each_member's_sign": {"agree": 3, "disagree": 0}, "on_each_pair's_order": {"agree": 0, "disagree": 0, "too_close_to_tell": 3}, "mean_difference": 0.133, "mean_absolute_difference_as_percent_of_the_mean_size": 23.0, "mean_absolute_difference_in_changes_between_members_as_percent_of_their_mean_size": null}, "HISS against HSE06": {"on_each_member's_sign": {"agree": 3, "disagree": 0}, "on_each_pair's_order": {"agree": 0, "disagree": 0, "too_close_to_tell": 3}, "mean_difference": 0.247, "mean_absolute_difference_as_percent_of_the_mean_size": 42.5, "mean_absolute_difference_in_changes_between_members_as_percent_of_their_mean_size": null}, "r²SCAN against HSE06": {"on_each_member's_sign": {"agree": 3, "disagree": 0}, "on_each_pair's_order": {"agree": 0, "disagree": 0, "too_close_to_tell": 3}, "mean_difference": -0.217, "mean_absolute_difference_as_percent_of_the_mean_size": 37.4, "mean_absolute_difference_in_changes_between_members_as_percent_of_their_mean_size": null}}}, {"quantity": "the classical barrier to capturing a hole, in eV, where the level is in the gap and the curves give one under 2.5", "methods_and_checks": ["DFT, in supercells of 120 to 224 sites, with the screened hybrid HSE06, r²SCAN with 1/ε∞ of exact exchange (DD-r²SCAN), the middle-range hybrid HISS and plain r²SCAN. Each has its own band edges and its own curves, along the line between the two charges' minima. A small v is a vacancy. These missed their lab check: half of 16 in HSE06 were 0.12 to 2.3 eV where the measured activation energy is under 0.09, so a high one doesn't show that the real capture is slow."], "members": [{"member": "(+1/0)", "note": "Its own record has further notes. DD-r²SCAN's rests on an extended curve.", "HSE06": 0.03, "DD-r²SCAN": 0.01, "HISS": 0.01}, {"member": "(0/-1)", "note": "Its own record has further notes. HSE06's, DD-r²SCAN's, HISS's and r²SCAN's rest on an extended curve.", "HSE06": 0.02, "HISS": 0.07, "r²SCAN": 0.02}, {"member": "(-1/-2)", "note": "Its own record has further notes. HSE06's, DD-r²SCAN's and HISS's rest on an extended curve."}]}]}